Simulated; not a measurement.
{"formula": "Pd4Pt4Sn", "space_group": "I4/mmm", "property": "electric field gradients and quadrupole couplings", "method": {"name": "r²SCAN", "program": "our DFT code", "known_error": "These runs use's own PAW data, which differ from the ground state's."}, "notes": ["The gradients are for atoms at rest. Vzz is the tensor's principal value of largest size. A coupling is the size of eQVzz/h, for the isotope's tabulated quadrupole moment Q (Stone, IAEA, INDC(NDS)-0833, 2021).", "Spin–orbit coupling is left out, which can move the gradients at and beside Pt and Sn. In our tests it moved some heavy elements' by next to nothing, and Bi's in Bi₂Se₃ by over half.", "We haven't compared a gradient at Pt with measurement, so the known error doesn't cover it."], "caution": "Some of these results are doubtful; see the notes after them.", "structure": {"cell": {"a": 8.402, "c": 3.945}, "sites": [["Pd", "8h", 0.3338, 0.3338, 0], ["Pt", "8i", 0.3346, 0, 0], ["Sn", "2a", 0, 0, 0]], "relaxed_in": "r²SCAN", "starting_structure": "a calculated one from the Alexandria database"}, "values": {"sites": {"Pd": {"Vzz_1e21_V_per_m2": -2.69, "asymmetry": 0.55, "isotope": "105Pd", "quadrupole_coupling_size_MHz": 42.9, "highest_NQR_line_MHz": 12.2}, "Pt": {"Vzz_1e21_V_per_m2": 3.08, "asymmetry": 0.29, "Vzz_axis": "at right angles to c (along its bonds to Pt and Sn)"}, "Sn": {"Vzz_1e21_V_per_m2": 2.26, "asymmetry": 0.0}}}, "ground_state": {"method": "r²SCAN", "program": "our DFT code", "energy_above_hull_meV_per_atom": 0, "magnetic_order": "none"}, "notes_on_the_results": {"notes": ["By Löwdin's projections in our DFT code, Pt's d orbitals hold 9.01 electrons, and dxy + dx²−y² − (dxz + dyz)/2 − dz² is −0.01, with z along the axis of Vzz. These counts move charge from anions to cations, so they compare only between sites with like neighbours, and to about 0.03 electron. A positive imbalance makes Vzz more positive, but uneven p orbitals, which aren't counted, often outweigh it.", "The gradient at Pd and Pt is what is left of large parts that cancel. In our repeats of gradients over 0.3 × 10²¹ V/m² that passed our other checks, our DFT code's and VASP's sizes differed by over a quarter at 3 of 36 sites of Pd.", "At Pd and Sn, a coarser mesh of k-points may change the gradient by up to a quarter, or by 0.04 × 10²¹ V/m² where it is small."]}, "run_times": {"this_property": ["Our DFT code, r²SCAN single point with electric field gradients (9 atoms, 3,000 k-points): 2.3 min on 4 vCPUs (Intel Xeon).", "Our DFT code, r²SCAN single point with electric field gradients on a coarser k-mesh as a check (9 atoms, 1,440 k-points): 55 s on 4 vCPUs (Intel Xeon).", "Our DFT code, r²SCAN single point (9 atoms, 648 k-points): 25 s on 4 vCPUs (AMD EPYC).", "Together these used 15 vCPU-minutes."]}}